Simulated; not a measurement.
{"formula": "Cs2BaPb2S4", "space_group": "C2/m", "property": "Bader charges", "method": {"name": "r²SCAN+rVV10, with Bader's analysis of the density", "program": "our DFT code", "known_error": "In our tests on over 100 crystals, our DFT code's and VASP's mean charges of an element differed by 0.01 e in the median, and by about 0.3 e at most, in perchlorates, where our DFT code's match a calculation with all the electrons."}, "notes": ["Sites are numbered by element in the order of the structure's list, and are given only where an element's atoms differ by 0.05 e or more.", "A Bader charge is not an oxidation state: in a salt it's usually smaller, and in an alloy it also counts how the atoms share the space.", "Our own script averages the atoms' charges, and gives any maximum of the density on a bond between two like atoms of a non-metal or metalloid to those atoms.", "The values leave out spin–orbit coupling.", "The remaining notes are on the crystal's structure and ground state.", "With spin–orbit coupling a gap in r²SCAN+rVV10 is usually too narrow, so it needn't be nearer the real one than the gap without."], "caution": "The crystal's structure or ground state is in some doubt; see the notes after the results.", "structure": {"cell": {"a": 18.844, "b": 4.243, "c": 8.77, "beta": 118.4}, "sites": [["Cs", "4i", 0.1176, 0, 0.544], ["Ba", "2a", 0, 0, 0], ["Pb", "4i", 0.3134, 0, 0.9628], ["S", "4i", 0.1866, 0, 0.2354], ["S", "4i", 0.4608, 0, 0.2156]], "relaxed_in": "r²SCAN+rVV10", "starting_structure": "a calculated one from the Alexandria database"}, "values": {"mean_charges_e": {"Cs": 0.81, "Ba": 1.44, "Pb": 0.77, "S": -1.15}, "charges_of_unlike_sites_e": {"S1": -1.09, "S2": -1.2}, "mean_basin_volumes_Å3": {"Cs": 38.6, "Ba": 26.6, "Pb": 28.4, "S": 36.8}}, "ground_state": {"method": "r²SCAN+rVV10", "program": "our DFT code", "energy_above_hull_meV_per_atom": 8, "magnetic_order": "none"}, "notes_on_the_results": {"notes": ["The remaining notes are on the crystal's structure and ground state.", "Spin–orbit coupling narrows the gap in r²SCAN+rVV10 little, if at all. In our tests on such compounds of Pb, Bi or Po, that gap was typically 20 to 30% narrower than HSE06's, which may itself be too wide."]}, "run_times": {"this_property": ["Our DFT code, r²SCAN+rVV10 single point with Bader charges (9 atoms, 135 k-points): 42 s on 4 vCPUs (Intel Xeon)."]}}